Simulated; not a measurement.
{"step": "CH2CHCH2* + O* → CH2CHCH* + OH*", "face": "Ru(0001)", "about": "Part of a network of reactions for the thermal atomic layer deposition of Ru on itself. The slab was cut from the crystal at rev-vdW-DF2's lattice (a = 2.711, c = 4.276 Å), and is 6.4 Å thick, with its lowest 50% of atoms held. In rev-vdW-DF2's tests of this slab with Cl, CO and an adatom, a finer k-mesh than the energies' moved an energy of adsorption by up to 0.01 eV (0.5%), a wider cell (where the site was the same) by 0.01 eV (0.6%), and more held layers by 0.07 eV (3.3%), where the percentages are of those energies' mean size.", "method": "Plane-wave PAW DFT in our DFT code. rev-vdW-DF2 made the structures and vibrations, from starts that learned potentials proposed, and r²SCAN+rVV10, optB88-vdW and RPBE are single points on those structures. optB88-vdW is close kin to rev-vdW-DF2, so their agreement shows little, and RPBE has no dispersion, so it binds large fragments too weakly. A star marks what is adsorbed. Each fragment is alone in its cell on a clean face, where a film that grows is crowded and rough. Energies are electronic, with no zero-point energy unless they say so. The slab is Ru64, with its lowest 32 atoms held, in a cell of 1.02 nm² by 22.5 Å, with a dipole correction. Its k-mesh is 2×2 shifted for structures and 3×3 shifted for energies, which are extrapolated from a Gaussian smearing of 0.2 eV. Each energy had a search for lower electronic states. rev-vdW-DF2's also tested for a magnet, and the other methods have spin only where it found one. Wavenumbers are with the slab held still, so by the reduced mass the stretch of a bond to one of its atoms is too low, by up to about half where that atom is much the lighter. Reactants and products are each at their lowest found, and apart, from runs that aren't among those timed here. Atoms count as bonded within 1.22 times the sum of their covalent radii plus 0.1 Å, and hollows of different stacking aren't told apart.", "search": "The learned potential PET-MAD began 18 scans and 40 guesses with the bonds half made, and refined the lowest, which it also tried at 24 other places. Another learned potential climbed from 32 copies of the lowest tops. DFT tried 4 of the lowest paths, and a lower one may exist. Moves between sites and conformers are taken to be faster than the step. One calculator jumped between all these structures, which is the likely cause of any warning on its trajectory's energy.", "known_errors": ["Against 15 barriers of small molecules on Ru, Rh, Ir and NiAl, derived from measurements (three are those of functionals that match molecular beams, one of them RPBE), the mean absolute error was 0.41 eV (46% of the mean size) in rev-vdW-DF2, 0.50 (55%) in r²SCAN+rVV10, 0.35 (39%) in optB88-vdW and 0.16 (18%) in RPBE. On average rev-vdW-DF2 put the 7 from the gas 0.56 eV (77%) too low, the 5 splittings on the surface 0.29 eV (31%) too low and the 3 recombinations 0.28 eV (22%) too high. In rev-vdW-DF2, 29 differences between them of over 0.2 eV (0.87 on average) were 58% off, and 86% had the right sign. So rev-vdW-DF2 missed our pass mark (0.2 eV and 25%, with differences under 50% off and 85% right in sign). RPBE met it. Trends between faces are barely tested. No measured case had a halogen, a precursor or a large ligand, or was on Mo or a silicide.", "A random 162 steps were searched again on PET-MAD alone, about three times as hard and from another seed. In rev-vdW-DF2 its top was over 0.1 eV lower (about 14% of a typical barrier) in 24, and that much higher in 11. Only 10 of the lower ones were converged saddles that lead to the products, and those were at most 0.5 eV lower.", "As a test of the program alone, VASP made r²SCAN+rVV10 single points on the same structures for 1099 steps of smaller fragments without spin. Its barriers differed from our DFT code's by a mean 0.004 eV (0.6% of their mean size), and by at most 0.03."], "outcome": "The top is a saddle that was converged on DFT's forces, with a negative curvature along its mode. DFT relaxations from its two sides gave the structures before and after it. Those could stop at 0.05 eV/Å, so either may be a shelf and no true minimum.", "top_above_the_reactants_eV": {"rev-vdW-DF2": 1.46, "r²SCAN+rVV10": 1.53, "optB88-vdW": 1.53, "RPBE": 1.48, "range": "0.07 eV, 5% of their mean size (0.07 eV without RPBE)"}, "reaction_energy_eV": {"rev-vdW-DF2": 0.41, "r²SCAN+rVV10": 0.41, "optB88-vdW": 0.45, "RPBE": 0.4, "range": "0.05 eV, 12% of their mean size (0.04 eV without RPBE)", "signs": "agree"}, "rates": {"about": "By transition-state theory, at kT/h over the highest in free energy of the top and the two sides, with no tunnelling, diffusion or count of equivalent paths. Where two fragments meet, a constant is per site, and is to be multiplied by both coverages. The adsorbate's atoms vibrate harmonically on a rigid slab, with imaginary modes and those under 50 cm⁻¹ raised to that, which understates the entropy of what is loosely bound.", "°C": [200, 300, 400], "forward": {"rev-vdW-DF2_zero_point_change_to_the_top_eV": -0.14, "rev-vdW-DF2_prefactor_over_the_top_at_300_°C_per_s": "7.3e+12", "log10_rate_constant_per_s": {"rev-vdW-DF2": [-1.2, 1.3, 3.1], "r²SCAN+rVV10": [-2.0, 0.7, 2.5], "optB88-vdW": [-1.9, 0.7, 2.6], "RPBE": [-1.4, 1.1, 2.9], "range": [0.8, 0.6, 0.6], "range_without_RPBE": [0.8, 0.6, 0.6]}}, "backward": {"rev-vdW-DF2_zero_point_change_to_the_top_eV": -0.12, "rev-vdW-DF2_prefactor_over_the_top_at_300_°C_per_s": "5.4e+12", "log10_rate_constant_per_s": {"rev-vdW-DF2": [2.8, 4.6, 5.8], "r²SCAN+rVV10": [2.0, 3.9, 5.2], "optB88-vdW": [2.5, 4.3, 5.6], "RPBE": [2.5, 4.3, 5.6], "range": [0.8, 0.7, 0.6], "range_without_RPBE": [0.8, 0.7, 0.6]}}}, "in_rev-vdW-DF2": {"apart": {"CH2CHCH2*": "C to 3 Ru (×2); C to 1 Ru", "O*": "O to 3 Ru", "CH2CHCH*": "C to 3 Ru; C to 1 Ru; C to 2 Ru; H to 1 Ru", "OH*": "O to 3 Ru"}, "along_the_path": {"before": {"eV_against_the_top_on_the_structures_mesh": -1.33, "parting_C6–H8_Å": 1.1, "forming_H8–O9_Å": 3.09, "bonded": "C to 2 Ru; C to 1 Ru (×2); O to 3 Ru"}, "top": {"eV_against_the_top_on_the_structures_mesh": 0.0, "parting_C6–H8_Å": 1.48, "forming_H8–O9_Å": 1.28, "bonded": "C to 2 Ru; H to 1 Ru (×2); C to 1 Ru; C to 3 Ru; O to 3 Ru"}, "after": {"eV_against_the_top_on_the_structures_mesh": -0.92, "parting_C6–H8_Å": 4.13, "forming_H8–O9_Å": 0.97, "bonded": "C to 2 Ru; H to 1 Ru; C to 1 Ru; C to 3 Ru; O to 3 Ru"}}, "at_the_top": {"bonds_to_the_slab_Å": {"C1–Ru(s)": [2.29, 2.35], "H2–Ru(s)": [1.98], "C4–Ru(s)": [2.16], "C6–Ru(s)": [2.17, 2.31, 2.34], "H8–Ru(s)": [1.92], "O9–Ru(s)": [2.06, 2.11, 2.17]}, "own_bonds_Å": {"C1–H2": 1.15, "C1–H3": 1.1, "C1–C4": 1.45, "C4–H5": 1.09, "C4–C6": 1.44, "C6–H7": 1.13}, "bader_charge_e": -1.15, "bader_charges_e": {"C1": -0.24, "H2": 0.02, "H3": 0.05, "C4": -0.08, "H5": 0.06, "C6": -0.45, "H7": 0.04, "H8": 0.38, "O9": -0.93}, "work_function_eV": {"clean": 5.3, "with_it": 4.64}, "d_band_centre_of_the_bonded_atoms_when_clean_eV": -1.46, "largest_move_of_a_slab_atom_Å": 0.1, "wavenumbers_cm-1": "1574i 134 179 235 292 307 325 395 443 456 536 677 699 822 948 971 1058 1067 1122 1192 1313 1339 1375 2432 2631 2947 3049", "structure_Å": "C1 0.00 0.00 1.86; H2 -0.97 -0.60 1.96; H3 0.83 -0.54 2.35; C4 -0.14 1.40 2.20; H5 0.58 1.86 2.88; C6 -1.24 2.17 1.66; H7 -1.30 3.22 2.07; H8 -2.70 2.00 1.85; O9 -3.87 2.31 1.43; Ru(s) -1.11 -0.94 0.02; Ru(s) 0.27 1.42 0.08; Ru(s) -2.46 1.41 0.04; Ru(s) -1.06 3.83 0.02; Ru(s) -5.19 1.41 0.06; Ru(s) -3.84 3.85 0.06"}}, "run_times": ["a search for a fragment's poses with the learned potential PET-MAD (72 atoms): 313 s on 16 vCPUs (AMD EPYC).", "a search for a step's saddles with the learned potential PET-MAD (73 atoms): 1,688 s on 16 vCPUs (AMD EPYC).", "rev-vdW-DF2 search for a saddle and its ends in our DFT code, with the learned potential PET-MAD choosing the steps, 2 runs (73 atoms): 704 to 763 s each on 16 vCPUs (AMD EPYC, Intel Xeon).", "rev-vdW-DF2 relaxation of a slab in our DFT code (64 atoms): 29 s on 16 vCPUs (AMD EPYC).", "rev-vdW-DF2 single point on a slab in our DFT code, with a search for lower electronic states, 3 runs (64 to 73 atoms): 16 to 734 s each on 16 vCPUs (AMD EPYC, Intel Xeon).", "r²SCAN+rVV10 single point on a slab in our DFT code, with a search for lower electronic states, 2 runs (64 to 73 atoms): 130 to 156 s each on 16 vCPUs (AMD EPYC).", "optB88-vdW single point on a slab in our DFT code, with a search for lower electronic states, 2 runs (64 to 73 atoms): 32 to 51 s each on 16 vCPUs (AMD EPYC).", "RPBE single point on a slab in our DFT code, with a search for lower electronic states, 2 runs (64 to 73 atoms): 24 to 119 s each on 16 vCPUs (AMD EPYC, Intel Xeon).", "searches for saddles and their ends with a learned potential, and not DFT (73 atoms): 19 s on one shared H100.", "rev-vdW-DF2 force constants of an adsorbate by finite differences in our DFT code, 2 runs (73 atoms): 318 to 388 s each on 16 vCPUs (AMD EPYC)."]}